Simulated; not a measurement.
{"formula": "Cs2YPuO6", "space_group": "Fm-3m", "property": "effective masses", "method": {"name": "r²SCAN without spin–orbit coupling or phonons, as the bare bands' conductivity masses, averaged over each edge's carriers at 300 K", "program": "The DFT code and BoltzTraP2 26.3.1"}, "notes": ["The distance to the next band is the least at one k-point, among the states within 0.1 eV of the edge.", "The masses are averaged over magnetic domains.", "The moments are held in their order, which a real crystal may have lost at 300 K. Another order, even of nearly the same energy, can halve or double a heavy mass.", "In reality an actinide's 5f bands are much changed by spin–orbit coupling and by correlation, which are left out, so the figures for any edge that is made of them are only a rough guide.", "The remaining notes are on the crystal's structure and ground state.", "A partly filled 5f shell has several states in r²SCAN, and a calculation can end in one that is up to 0.1 eV per atom above the lowest, with another gap and another ranking of the magnetic orders.", "r²SCAN puts the filled 5f levels of plutonium too high and the empty ones too low, so the real gap may be much wider than r²SCAN's, as it was by 1.5 to 2 eV in our tests of three dioxides.", "With spin–orbit coupling a gap in r²SCAN is usually too narrow, so it needn't be nearer the real one than the gap without.", "r²SCAN can choose the wrong magnetic order, or give one to a crystal that really has none."], "caution": "Some of these results are doubtful; see the notes after them.", "values": {"electron_mass_mₑ": 16, "electron_density_of_states_mass_mₑ": 21, "effective_density_of_conduction_states_at_300_K_per_cm3": 2.4e+21, "distance_to_the_next_conduction_band_of_its_spin_eV": 0.0, "hole_mass_mₑ": 6.7, "hole_density_of_states_mass_mₑ": 20, "effective_density_of_valence_states_at_300_K_per_cm3": 2.2e+21, "distance_to_the_next_valence_band_of_its_spin_eV": 0.0}, "structure": {"cell": {"a": 8.719}, "sites": [["Cs", "8c", 0.25, 0.25, 0.25], ["Y", "4a", 0, 0, 0], ["Pu", "4b", 0.5, 0.5, 0.5], ["O", "24e", 0.2674, 0, 0]], "relaxed_in": "r²SCAN", "starting_structure": "a calculated one from the Alexandria database"}, "ground_state": {"method": "r²SCAN", "program": "dft", "energy_above_hull_meV_per_atom": 55, "magnetic_order": "antiferromagnetic"}, "notes_on_the_results": {"notes": ["The magnetic cell is twice as large as the crystal's primitive cell. That folds the bands, so the next band can be the same one, brought from another wavevector.", "The remaining notes are on the crystal's structure and ground state.", "The ground state's moments on plutonium are the spins alone, without the orbital moments that spin–orbit coupling brings. The real moments on plutonium, and their order, may be quite different, or they may vanish."], "on_the_method": {"known_error": "We have no test on magnets or on bands as narrow as its electrons' and holes', whose masses depend strongly on the functional, and whose real carriers often hop as small polarons."}}, "run_times": {"this_property": ["r²SCAN single point with band energies, 6 runs (20 atoms, 108 k-points, spin-polarised): from 17 s (bands at 1 k-point) to 1.9 min (bands at 260 k-points) on 16 vCPUs, summing to 5.9 min.", "BoltzTraP2, band interpolation and Boltzmann transport (20 atoms, 36 bands, 428 irreducible k-points): 9 s on 4 vCPUs (AMD EPYC).", "Together these used 95 vCPU-minutes."]}}